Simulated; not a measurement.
{"material": "amorphous La₅₃Al₄₁Zr₆ oxide", "nominal_atomic_percent": {"Al": 16.21, "La": 20.95, "O": 60.47, "Zr": 2.37}, "how_its_cells_were_made": "The learned potential PET-MAD-S 1.6 cooled 6 melts of about 100 atoms (starting temperature 3200 to 4200 K) at 71 to 92 K/ps, with its pressure corrected to DFT's, to 45% of their starting temperature, and then to 300 K in a few ps. VASP, in r²SCAN+rVV10 without spin, then relaxed each glass's atoms and volume at 0 K. Springs kept the hot anions from pairing. So fast a quench leaves more disorder than a real glass has, and the composition may really crystallise or unmix.", "cell": "Number 5 of 6. One cell's values scatter about the glass's.", "atoms_in_the_cell": {"Al": 15, "La": 21, "O": 60, "Zr": 3}, "structure": {"method": "A learned potential's quench, last relaxed in r²SCAN+rVV10 by our DFT code.", "cubic_cell_side_angstrom": 11.266, "positions_angstrom": {"Al": [[5.07, 9.1, 2.56], [7.84, 1.48, 2.11], [4.05, 2.55, 0.12], [5.66, 0.03, 0.6], [1.31, 10.27, 3.58], [8.48, 0.04, 9.93], [3.97, 8.23, 0.08], [0.13, 10.7, 9.26], [9.44, 8.44, 9.96], [0.32, 1.98, 4.23], [6.52, 9.6, 9.77], [5.52, 7.84, 7.85], [1.49, 2.17, 9.88], [8.75, 4.6, 5.77], [7.04, 1.95, 4.94]], "La": [[5.08, 4.15, 2.69], [0.75, 7.7, 7.86], [3.68, 5.17, 9.45], [9.55, 2.23, 7.67], [3.51, 1.09, 3.29], [10.99, 4.79, 9.91], [9.22, 4.36, 2.25], [6.92, 7.09, 4.36], [4.99, 10.27, 6.02], [0.91, 8.06, 0.9], [8.75, 9.88, 6.48], [6.79, 6.7, 0.48], [11.03, 0.83, 1.21], [7.34, 3.11, 10.71], [7.91, 5.73, 8.45], [1.29, 4.16, 6.55], [5.35, 4.35, 6.34], [10.76, 7.12, 4.42], [1.38, 0.46, 6.51], [3.08, 7.09, 4.11], [5.19, 1.71, 8.47]], "O": [[2.54, 8.73, 10.49], [3.5, 0.37, 7.55], [8.71, 8.19, 0.26], [7.68, 1.3, 9.05], [3.97, 8.74, 7.79], [3.72, 8.2, 1.82], [7.78, 3.11, 6.09], [2.01, 2.19, 4.77], [5.34, 2.41, 4.62], [6.27, 1.6, 1.35], [1.17, 8.52, 3.36], [0.58, 2.73, 8.48], [10.52, 11.18, 7.69], [3.11, 2.85, 9.93], [2.87, 5.17, 2.78], [8.41, 5.12, 0.1], [0.68, 2.92, 0.03], [11.24, 5.74, 2.23], [9.03, 3.8, 9.23], [6.58, 8.57, 6.58], [3.14, 2.71, 1.61], [1.53, 9.92, 8.13], [6.58, 7.87, 9.3], [5.6, 10.57, 8.59], [1.8, 11.17, 2.15], [0.09, 2.87, 2.73], [3.44, 3.69, 7.31], [4.96, 8.66, 4.25], [11.08, 9.08, 9.96], [9.83, 6.91, 9.18], [5.01, 10.77, 2.17], [10.84, 2.47, 5.71], [6.93, 5.5, 2.48], [7.44, 5.72, 6.24], [8.57, 11.23, 2.42], [0.11, 0.17, 4.24], [10.33, 8.33, 6.4], [8.86, 8.53, 3.88], [1.58, 5.61, 0.11], [9.98, 4.81, 6.99], [9.16, 5.4, 4.29], [7.05, 0.34, 5.69], [7.87, 2.52, 3.5], [1.54, 0.4, 9.93], [4.65, 0.99, 10.73], [5.03, 9.59, 10.91], [8.96, 2.28, 1.01], [4.62, 6.71, 10.9], [5.14, 3.93, 0.23], [10.64, 9.61, 1.59], [6.67, 8.46, 2.13], [4.96, 5.71, 4.51], [2.66, 10.53, 4.79], [6.1, 3.87, 8.75], [10.14, 0.33, 10.31], [5.03, 6.2, 7.73], [1.41, 6.48, 5.69], [1.44, 5.6, 8.52], [7.23, 10.74, 11.09], [8.4, 9.7, 9.1]], "Zr": [[8.69, 9.34, 2.04], [3.35, 10.19, 9.11], [1.45, 4.34, 1.66]]}}, "density": {"method": "The volume that VASP's r²SCAN+rVV10 gave after the learned potential's quench.", "known_error": "It was 4% from the measured density (root mean square) in 45 oxide glasses and dense films.", "g_per_cm3": 5.29}, "thermal_conductivity": {"method": "Calculated by the harmonic theory of Allen and Feldman, in r²SCAN+rVV10 without spin, by our plane-wave PAW DFT code. That relaxed the cell's atoms again at its volume, to 0.003 eV/Å, and found its force constants by perturbation theory, at 500 eV and Γ. They were interpolated to 4×4×4 wavevectors, with the long-ranged forces of the Born charges. A mode's diffusivity sums its couplings to the others by the heat flux, and we gave that sum's delta function a Gaussian's standard deviation of 1.1 meV, which is four spacings of the lower half of the modes. The modes have Bose–Einstein statistics, and the structure is frozen at every temperature. Anharmonicity, the long free paths of sound waves, any electrons' heat and a film's interfaces are left out.", "known_error": "It usually reads low, and it failed its check on films. For about 55 bulk oxide glasses at room temperature, it gave a median 0.8 of the measured value, and 0.65 to 1.1 for eight in ten. About a quarter of those were measured as diffusivities, which we multiplied by our own heat capacities. For 19 oxide and nitride films the median was 0.8 too, but that range was 0.5 to 1.6, and it predicted the changes between one laboratory's films no better than assuming none. In–Zn and In–Ga–Zn oxides read 0.45 to 0.75, and no oxide of Hf or Zr could be checked. Other temperatures are nearly unchecked, and the cold values can be much lower still, as Si₃N₄'s was at 100 K.", "at_300_k_w_per_m_k": 0.761, "along_x_y_and_z_at_300_k_w_per_m_k": [0.784, 0.766, 0.732], "by_temperature_w_per_m_k": {"100 K": 0.396, "150 K": 0.541, "200 K": 0.643, "250 K": 0.712, "300 K": 0.761, "400 K": 0.82, "500 K": 0.852, "600 K": 0.871}}, "dielectric_response": {"method": "Perturbation theory in r²SCAN+rVV10 by our DFT code, on a shifted 2×2×2 mesh, with the ions' part from the harmonic modes at Γ. One soft mode can dominate that part in a cell.", "known_error": "These weren't themselves checked against measurements. In 356 oxide cells both constants were a median 2% above those of a method in VASP, whose static constant erred by about 25% against measured oxides. That one was 1.6 to 1.8 times too high for five of nine films with much La or Zr, and only 0.4 to 0.6 of the four highest measured constants, those of Nb₂O₅, SrTa₂O₆, LaLuO₃ and a bismuth borate.", "electronic_dielectric_constant": 3.81, "static_dielectric_constant": 22.3, "mean_born_charges_e": {"Al": 2.69, "La": 4.04, "O": -2.32, "Zr": 4.7}}, "run_times": ["r²SCAN+rVV10 relaxation, perturbation theory with a field and Allen–Feldman sums in our DFT code (99 atoms): 558 s on 16 vCPUs (AMD EPYC)."]}